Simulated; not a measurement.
{"formula": "NiIr3Zn4", "space_group": "I4/mmm", "property": "orbital make-up of the electronic states", "method": {"name": "r²SCAN, with Löwdin's projections of the states", "program": "our DFT code", "known_error": "In our tests on 61 crystals, our DFT code and VASP agreed within 0.05 eV on a centre and 1 point on a share nine times in ten, but another choice of orbitals often changes a share by 10 to 60% of itself, and typically moves a centre by 0.1 eV, or by 0.3 for an early metal's d and 0.7 for a metal's p."}, "notes": ["Our DFT code projects the states on free atoms' orbitals, made orthogonal by Löwdin's method, and our own script averages over energy, so counts and shares are approximate.", "A shell's centre is the mean energy of the middle 80% of its filled states, over all its element's atoms, and its marks are the means around their 10% and 90% points. Its count includes its share of the bonds, so a formally empty shell has one too.", "In our tests against measurement (in arXiv:1505.05245 and arXiv:2007.11150), r²SCAN put the d states of Zn and Cd 1.6 to 3.2 eV too high.", "Energies are from the Fermi level, and states are counted down to −12 eV, or −17 for Zn 3d. A shell may have gaps between its marks, so its centre is a mean and needn't be a level. Weight in a distant band can pull a mark far out, and the centre too.", "Densities of states are of both spins, and are converged to about 5%, except beside narrow peaks and in dips. Those at the Fermi level are averaged over about 0.1 eV, so beside a steep edge they take in its tail.", "The rest of the states lies in shells that aren't named, such as most elements' outer s, or in no orbital, as between the atoms. Most metals' empty p shells aren't projected on, so their neighbours' counts and shares take in part of that weight.", "These states are calculated without spin–orbit coupling, which would split Ir 5d."], "values": {"filled_shells": {"Ni 3d": {"electrons_per_atom": 9.0, "centre_eV": -1.41, "lower_mark_eV": -3.0, "upper_mark_eV": -0.6}, "Ir 5d": {"electrons_per_atom": 8.5, "centre_eV": -2.39, "lower_mark_eV": -5.7, "upper_mark_eV": -0.5}, "Zn 3d": {"electrons_per_atom": 9.9, "centre_eV": -6.95, "lower_mark_eV": -7.5, "upper_mark_eV": -5.8}}, "states_at_the_fermi_level_per_eV_per_atom": 0.47, "mean_states_per_eV_per_atom_in_ranges_from_the_fermi_level": {"−1.5 to 0 eV": 1.28, "−0.3 to 0 eV": 0.57, "0 to 0.3 eV": 0.38, "0 to 1.5 eV": 0.26}, "shares_at_the_fermi_level_percent": {"Ir 5d": 62, "Ni 3d": 16, "Zn 3d": 3, "the rest": 19}, "states_at_the_fermi_level_per_eV_per_atom_of_its_element": {"Ni 3d": 0.59, "Ir 5d": 0.78, "Zn 3d": 0.025}}, "structure": {"cell": {"a": 4.207, "c": 11.867}, "sites": [["Ni", "2a", 0, 0, 0], ["Ir", "2b", 0, 0, 0.5], ["Ir", "4e", 0, 0, 0.2503], ["Zn", "8g", 0, 0.5, 0.1225]], "relaxed_in": "r²SCAN", "starting_structure": "a calculated one from the Alexandria database"}, "ground_state": {"method": "r²SCAN", "program": "our DFT code", "energy_above_hull_meV_per_atom": 38, "magnetic_order": "none"}, "notes_on_the_results": {"notes": ["Within 1.5 eV of the Fermi level the density of states, per eV and atom and averaged over about 0.1 eV, is highest (1.90) at −0.75 eV. It stays above half of that from −2.03 to −0.33 eV, which reaches beyond those 1.5 eV. Within 1.5 eV of the Fermi level it is lowest (0.18) at +0.70 eV."]}, "run_times": {"this_property": ["Our DFT code, r²SCAN single point with density of states (8 atoms, 9×9×9 k-mesh, 17×17×17 k-mesh for the density of states): 19 s on 16 vCPUs (AMD EPYC)."]}}